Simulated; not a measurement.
{"material": "amorphous SiO₂/largely crystalline HfO₂ with an oxide layer of 75% La and 25% Al", "family": "dipole layers between amorphous silica and largely crystalline hafnia", "design": {"dopant": "La", "codopant": "Al", "share": 25}, "added_cations_1e14_per_cm2": {"Al": 1.81, "La": 5.44}, "method": "Learned potentials made this structure. NEP89 quenched the two films, and PET-MAD relaxed them, and then, with every mass set to 25 u, melted the middle of the stack at 5000 K, held it at 3200 K for 4.5 ps, cooled it to 1400 K in 9 ps and then to 100 K, and relaxed it. r²SCAN at 500 eV (PAW, Γ point, dipole correction) then relaxed it for up to 12 steps, towards 0.12 eV/Å. Atoms tagged 0 stayed where the potentials put them, and those tagged 2 moved as one body. The undoped stacks' and crystalline oxides' values were calculated beforehand in the DFT code, with the same PAW files. A threshold shift is the vacuum step of a blank, which is the same stack with a layer of HfO₂, less this stack's.", "check_against_measurements": "This method missed its check: for six elements, differences between mean shifts were 0.32 V off, where 0.25 was allowed and predicting no change gives 0.44. That supports a large change's direction, and not its size. The other quantities are unchecked. Measured with Al alone, in other stacks: +40 mV for each 10¹⁴/cm² (Suarez-Segovia et al., IEEE Electron Device Letters), and +0.12 V for 0.56 nm of its oxide (Zheng et al., IEEE Transactions on Electron Devices, 2022).", "limits": "There is no silicon channel, gate metal or fixed charge, and the layer was put at the interface by hand. The potentials have no explicit long-range electrostatics. PET-MAD's energies favour large dipoles more than r²SCAN's do, so it probably exaggerates differences between layers. The slab's free faces can set its gap. The melt's height is fixed by an assumed volume for each oxide, which the added thickness mostly repeats.", "note": "This is one small glass. Its step scatters from glass to glass by 0.6 to 1.2 V, depending on the layer, so only the mean of many is a prediction. A state's shares are as the DFT code divides it among the atoms, and another division would give other shares.", "zero_of_the_shifts": "The blank only adds HfO₂ to HfO₂, which should shift nothing, yet its vacuum step lies 0.26 ± 0.05 V from that of the stack with no layer, for an unknown cause. So the zero of these shifts is unsure by about that much, and those from the blank were mostly more negative than the measured ones.", "threshold_shift_of_all_cells_V": {"mean": -0.486, "standard_error": 0.073, "cells": 128, "mean_from_the_stack_with_no_layer": -0.221}, "r2SCAN": {"vacuum_step_hafnia_less_silica_eV": -2.263, "slab_gap_eV": 3.829, "highest_filled_state_shares": {"Si": 0.03, "O": 0.94, "Hf": 0.0, "La": 0.02, "Al": 0.0}, "lowest_empty_state_shares": {"Si": 0.0, "O": 0.39, "Hf": 0.6, "La": 0.01, "Al": 0.0}, "threshold_shift_V": 0.754, "largest_force_left_eV_per_angstrom": 0.749, "dopants": {"Al": {"effective_coordination_number": 4.35, "oxygen_bond_angstrom": 1.804, "share_of_its_oxygens_on_Si": 0.56, "share_of_its_oxygens_on_Hf": 0.78}, "La": {"effective_coordination_number": 5.2, "oxygen_bond_angstrom": 2.425, "share_of_its_oxygens_on_Si": 0.41, "share_of_its_oxygens_on_Hf": 0.79}}, "Si_O_Si_bridges": 37, "oxygens_on_one_Si": 22, "O_O_bonds": 0}, "structure_from_the_learned_potentials": {"cell_angstrom": [10.5, 10.5, 29.0], "elements": "Si O O O O O O Si O Si O O Si O Si Si O O O O O O O Si O Si Si Si O Si O O Si O Si O O O Si Si O O O O O O Si Si O O O O O O Si Si O O O O O Si Si O O O O Si O Si O Si O Hf Hf O Hf Hf Hf O O Hf Hf O O Hf Hf O Hf O O O O O O O Hf O Hf Hf O O O Hf O O O O O O Hf O O Hf O O O Hf O O O Hf O O O Hf O Hf O O O O O O O Hf Hf O Hf Hf O O O O La O O O Al O La O O O O Al O O La O La O La La", "tags": "00010101010100010110011010101001110000010110100111100011001011001011111012222121222122121121212221111221221122111111122222211221112121211221211111111111111111111111", "positions_angstrom": [[4.192, 7.309, 6.126], [10.113, 2.678, 6.802], [5.676, 0.878, 5.004], [3.686, 3.451, 9.952], [7.445, 2.252, 6.509], [2.104, 7.055, 16.183], [2.158, 2.069, 6.28], [5.526, 5.552, 13.125], [2.629, 6.923, 5.898], [1.852, 2.187, 12.579], [1.363, 6.406, 8.226], [2.371, 8.414, 9.831], [7.486, 5.762, 8.46], [6.693, 7.176, 8.347], [5.198, 10.013, 5.823], [8.224, 0.326, 9.64], [8.448, 8.192, 6.259], [7.728, 5.235, 9.915], [8.629, 7.538, 11.537], [10.499, 6.681, 5.858], [5.989, 3.708, 5.136], [1.993, 1.828, 10.953], [2.54, 0.973, 13.438], [3.377, 1.341, 7.076], [9.152, 10.212, 10.841], [1.363, 6.176, 6.598], [9.313, 3.222, 12.733], [5.959, 2.256, 5.886], [5.13, 8.34, 10.213], [1.162, 3.162, 6.962], [6.44, 9.789, 6.844], [2.59, 7.716, 12.866], [2.83, 8.265, 16.945], [0.223, 2.434, 12.724], [8.837, 1.728, 7.106], [5.156, 6.067, 5.766], [8.263, 9.516, 8.662], [6.666, 4.734, 7.506], [5.213, 7.354, 8.964], [8.792, 0.464, 16.973], [4.788, 8.552, 5.219], [6.084, 3.438, 10.631], [1.142, 6.406, 10.945], [4.737, 2.256, 6.986], [6.861, 0.848, 10.366], [1.644, 3.34, 8.517], [6.424, 5.077, 5.912], [6.603, 2.102, 11.39], [8.072, 2.431, 12.078], [4.893, 5.743, 9.382], [2.601, 8.322, 18.601], [8.926, 6.031, 7.776], [8.643, 1.626, 8.714], [3.774, 10.405, 6.492], [4.843, 4.485, 10.395], [1.156, 7.25, 12.345], [4.245, 7.67, 7.723], [7.83, 5.786, 5.411], [7.144, 5.64, 12.797], [1.404, 4.589, 6.275], [0.348, 8.706, 12.11], [9.652, 8.663, 10.963], [8.938, 6.659, 6.266], [8.978, 0.225, 6.494], [9.4, 4.761, 12.157], [2.813, 1.052, 8.573], [10.293, 8.119, 9.568], [2.524, 2.42, 9.528], [3.608, 3.121, 15.836], [1.227, 7.328, 9.552], [1.97, 9.542, 16.453], [8.029, 9.513, 7.052], [8.512, 6.846, 19.373], [9.576, 1.48, 23.57], [4.328, 9.313, 22.469], [0.829, 7.874, 23.993], [6.077, 1.478, 23.57], [8.346, 0.896, 19.981], [9.576, 6.729, 23.569], [4.215, 9.456, 20.446], [2.578, 8.196, 22.176], [7.826, 9.316, 22.472], [2.577, 6.726, 23.566], [0.703, 3.962, 20.378], [0.823, 5.433, 23.935], [0.827, 4.062, 22.467], [9.611, 5.213, 19.91], [7.822, 5.436, 23.942], [2.698, 10.296, 19.586], [4.642, 6.836, 19.738], [7.828, 2.628, 23.996], [0.882, 9.522, 20.296], [6.077, 2.948, 22.181], [8.683, 2.073, 17.239], [7.828, 7.877, 23.996], [4.326, 7.874, 23.995], [7.825, 4.066, 22.47], [6.221, 2.43, 15.333], [5.734, 1.332, 17.025], [9.545, 3.608, 16.305], [9.916, 8.082, 17.483], [2.577, 2.946, 22.175], [4.325, 2.625, 23.994], [8.616, 6.575, 17.125], [7.822, 0.186, 23.945], [9.565, 0.226, 21.985], [7.315, 5.236, 15.817], [2.558, 5.131, 18.733], [0.829, 2.624, 23.994], [2.572, 0.222, 21.984], [2.491, 3.418, 19.705], [0.283, 6.565, 13.558], [0.556, 6.833, 19.946], [4.498, 2.191, 14.127], [4.179, 0.313, 18.158], [9.869, 0.116, 15.846], [7.993, 4.043, 20.351], [0.827, 9.312, 22.468], [9.575, 8.2, 22.181], [6.072, 0.225, 21.984], [0.823, 0.183, 23.937], [4.327, 4.063, 22.468], [2.573, 5.472, 21.983], [9.405, 0.044, 18.51], [0.911, 3.241, 16.198], [6.077, 6.726, 23.569], [6.071, 5.475, 21.983], [5.722, 7.077, 15.85], [2.066, 1.65, 18.948], [4.286, 3.793, 20.386], [4.327, 0.183, 23.94], [4.643, 5.265, 11.817], [6.078, 8.199, 22.181], [6.708, 0.994, 19.125], [9.564, 5.476, 21.984], [8.888, 5.813, 14.135], [9.849, 8.449, 19.449], [9.576, 2.95, 22.181], [2.577, 1.476, 23.567], [2.702, 6.68, 19.923], [4.326, 5.432, 23.939], [8.057, 9.426, 20.305], [6.798, 7.31, 17.549], [10.011, 5.607, 15.796], [5.879, 8.988, 18.997], [4.438, 8.345, 16.699], [4.751, 5.535, 16.433], [7.256, 10.421, 16.804], [8.228, 5.859, 11.37], [9.006, 3.634, 14.31], [2.252, 1.292, 16.35], [9.205, 4.756, 17.979], [5.478, 1.62, 12.446], [4.43, 0.706, 15.5], [5.229, 6.937, 13.905], [5.804, 4.085, 15.958], [5.196, 4.323, 14.138], [5.801, 3.311, 17.644], [5.99, 4.952, 19.314], [8.387, 7.496, 15.146], [2.478, 4.943, 15.198], [2.713, 3.422, 13.192], [3.547, 9.307, 11.424], [0.211, 8.549, 15.206]]}, "structure_after_r2SCAN": {"cell_angstrom": [10.5, 10.5, 29.0], "elements": "Si O O O O O O Si O Si O O Si O Si Si O O O O O O O Si O Si Si Si O Si O O Si O Si O O O Si Si O O O O O O Si Si O O O O O O Si Si O O O O O Si Si O O O O Si O Si O Si O Hf Hf O Hf Hf Hf O O Hf Hf O O Hf Hf O Hf O O O O O O O Hf O Hf Hf O O O Hf O O O O O O Hf O O Hf O O O Hf O O O Hf O O O Hf O Hf O O O O O O O Hf Hf O Hf Hf O O O O La O O O Al O La O O O O Al O O La O La O La La", "tags": "00010101010100010110011010101001110000010110100111100011001011001011111012222121222122121121212221111221221122111111122222211221112121211221211111111111111111111111", "positions_angstrom": [[4.192, 7.309, 6.126], [10.113, 2.678, 6.802], [5.676, 0.878, 5.004], [3.697, 3.406, 9.922], [7.445, 2.252, 6.509], [2.038, 6.995, 16.212], [2.158, 2.069, 6.28], [5.399, 5.572, 13.034], [2.629, 6.923, 5.898], [1.788, 2.227, 12.525], [1.363, 6.406, 8.226], [2.567, 7.884, 10.199], [7.486, 5.762, 8.46], [6.693, 7.176, 8.347], [5.198, 10.013, 5.823], [8.214, 0.344, 9.624], [8.448, 8.192, 6.259], [7.694, 5.224, 9.915], [8.616, 7.664, 11.212], [10.499, 6.681, 5.858], [5.989, 3.708, 5.136], [1.905, 1.873, 10.927], [2.389, 1.06, 13.526], [3.377, 1.341, 7.076], [9.222, 10.314, 10.796], [1.363, 6.176, 6.598], [9.217, 3.209, 12.69], [5.959, 2.256, 5.886], [5.246, 8.245, 10.286], [1.162, 3.162, 6.962], [6.44, 9.789, 6.844], [2.147, 7.027, 13.183], [2.767, 8.227, 16.933], [0.173, 2.52, 12.704], [8.837, 1.728, 7.106], [5.156, 6.067, 5.766], [8.263, 9.516, 8.662], [6.666, 4.734, 7.506], [5.213, 7.354, 8.964], [8.677, 0.368, 16.956], [4.788, 8.552, 5.219], [6.04, 3.47, 10.741], [0.706, 6.268, 10.938], [4.737, 2.256, 6.986], [6.83, 0.848, 10.315], [1.644, 3.34, 8.517], [6.424, 5.077, 5.912], [6.554, 2.061, 11.377], [8.028, 2.338, 12.065], [4.877, 5.724, 9.325], [2.565, 8.221, 18.582], [8.926, 6.031, 7.776], [8.643, 1.626, 8.714], [3.774, 10.405, 6.492], [4.806, 4.483, 10.351], [0.748, 7.082, 12.36], [4.245, 7.67, 7.723], [7.83, 5.786, 5.411], [6.988, 5.858, 12.689], [1.404, 4.589, 6.275], [0.372, 8.683, 12.053], [9.731, 8.772, 10.829], [8.938, 6.659, 6.266], [8.978, 0.225, 6.494], [9.185, 4.752, 12.17], [2.813, 1.052, 8.573], [10.544, 8.333, 9.485], [2.51, 2.395, 9.516], [3.51, 3.1, 15.699], [1.221, 7.201, 9.619], [1.867, 9.488, 16.484], [8.029, 9.513, 7.052], [8.375, 6.718, 19.416], [9.486, 1.364, 23.566], [4.238, 9.197, 22.465], [0.739, 7.758, 23.99], [5.986, 1.362, 23.567], [8.15, 0.821, 20.024], [9.486, 6.613, 23.565], [4.084, 9.362, 20.447], [2.488, 8.081, 22.173], [7.735, 9.2, 22.468], [2.487, 6.61, 23.562], [0.617, 3.851, 20.38], [0.733, 5.318, 23.932], [0.737, 3.947, 22.464], [9.527, 5.1, 19.915], [7.732, 5.32, 23.939], [2.611, 10.205, 19.504], [4.529, 6.722, 19.812], [7.738, 2.512, 23.992], [0.796, 9.4, 20.268], [5.987, 2.833, 22.177], [8.577, 1.985, 17.0], [7.738, 7.762, 23.993], [4.236, 7.759, 23.991], [7.735, 3.95, 22.466], [6.078, 2.309, 15.295], [5.592, 1.199, 16.976], [9.383, 3.607, 16.261], [9.636, 8.021, 17.534], [2.487, 2.83, 22.172], [4.234, 2.509, 23.991], [8.392, 6.445, 17.223], [7.732, 0.071, 23.941], [9.475, 0.111, 21.981], [7.354, 4.846, 15.95], [2.478, 5.047, 18.78], [0.739, 2.509, 23.99], [2.482, 0.106, 21.98], [2.408, 3.313, 19.69], [-0.419, 6.72, 13.464], [0.433, 6.736, 19.939], [4.397, 2.126, 14.04], [4.134, 0.13, 18.144], [9.771, -0.113, 15.892], [7.915, 3.898, 20.345], [0.737, 9.197, 22.464], [9.485, 8.085, 22.177], [5.982, 0.11, 21.981], [0.733, 0.068, 23.934], [4.236, 3.948, 22.464], [2.483, 5.356, 21.979], [9.247, 0.09, 18.537], [0.753, 3.273, 16.021], [5.987, 6.61, 23.566], [5.981, 5.359, 21.979], [5.629, 7.079, 15.792], [2.024, 1.573, 18.864], [4.195, 3.657, 20.397], [4.237, 0.068, 23.936], [4.505, 5.364, 11.725], [5.988, 8.084, 22.177], [6.585, 0.931, 19.072], [9.474, 5.36, 21.98], [8.509, 5.674, 14.183], [9.709, 8.349, 19.497], [9.486, 2.835, 22.177], [2.487, 1.361, 23.564], [2.593, 6.606, 19.94], [4.236, 5.317, 23.935], [7.924, 9.32, 20.306], [6.509, 6.983, 17.64], [9.791, 5.757, 15.792], [5.736, 8.839, 19.001], [4.365, 8.332, 16.631], [4.694, 5.452, 16.256], [7.144, 10.288, 16.802], [8.219, 5.985, 11.304], [8.873, 3.581, 14.268], [2.042, 1.282, 16.127], [9.177, 4.668, 17.999], [5.453, 1.542, 12.436], [4.26, 0.631, 15.455], [4.951, 6.951, 13.808], [5.699, 3.954, 15.93], [5.237, 4.293, 14.01], [5.582, 3.176, 17.614], [5.873, 4.829, 19.284], [7.706, 7.284, 15.26], [2.484, 4.968, 15.023], [2.736, 3.444, 13.052], [3.766, 8.445, 11.93], [0.111, 8.303, 15.331]]}, "run_times": ["melt and quench of 2 cells with the learned potential PET-MAD, 64 runs (164 atoms): 2,437 to 4,564 s each on 4 vCPUs (AMD EPYC, Intel Xeon).", "r²SCAN relaxation, 128 runs (164 atoms): 139 to 1,220 s each on 16 vCPUs (AMD EPYC, Intel Xeon).", "HSE06 single point, 4 runs (164 atoms): 522 to 1,167 s each on 16 vCPUs (AMD EPYC, Intel Xeon)."]}